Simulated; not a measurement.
{"formula": "Th2RuSe", "space_group": "R-3m", "property": "electric field gradients and quadrupole couplings", "method": {"name": "r²SCAN+rVV10", "program": "dft", "known_error": "In our tests on 74 crystals, 83 quadrupole couplings of various elements lay typically 10% from the measured ones, and within 25% four times in five, though small ones can be far off."}, "notes": ["The gradients are for atoms at rest. Vzz is the tensor's principal value of largest size. A coupling is the size of eQVzz/h, for the isotope's tabulated quadrupole moment Q (Stone, IAEA, INDC(NDS)-0833, 2021).", "Spin–orbit coupling is left out, which can move the gradients at and beside Th. In our tests it moved some heavy elements' by next to nothing, and Bi's in Bi₂Se₃ by over half.", "We haven't compared a gradient at Th with measurement, so the known error doesn't cover it."], "caution": "Some of these results are doubtful; see the notes after them.", "values": {"sites": {"Th": {"Vzz_1e21_V_per_m2": -11.9, "asymmetry": 0.0, "isotope": "229Th", "quadrupole_coupling_size_MHz": 892, "highest_NQR_line_MHz": 268}, "Ru": {"Vzz_1e21_V_per_m2": -7.32, "asymmetry": 0.0, "Vzz_axis": "along c", "isotope": "101Ru", "quadrupole_coupling_size_MHz": 81.5, "highest_NQR_line_MHz": 24.4}, "Se": {"Vzz_1e21_V_per_m2": 1.0, "asymmetry": 0.0}}}, "structure": {"cell": {"a": 4.067, "c": 22.061}, "sites": [["Th", "6c", 0, 0, 0.2624], ["Ru", "3a", 0, 0, 0], ["Se", "3b", 0, 0, 0.5]], "relaxed_in": "r²SCAN+rVV10", "starting_structure": "a calculated one from the Alexandria database"}, "ground_state": {"method": "r²SCAN+rVV10", "program": "dft", "energy_above_hull_meV_per_atom": 0, "magnetic_order": "none"}, "notes_on_the_results": {"notes": ["By Löwdin's projections, Ru's d orbitals hold 7.51 electrons, and dxy + dx²−y² − (dxz + dyz)/2 − dz² is 0.00, with z along the axis of Vzz. These counts move charge from anions to cations, so they compare only between sites with like neighbours, and to about 0.03 electron. A positive imbalance makes Vzz more positive, but uneven p orbitals, which aren't counted, often outweigh it.", "At Th and Se, a coarser mesh of k-points may change the gradient by up to a quarter, or by 0.04 × 10²¹ V/m² where it is small."]}, "run_times": {"this_property": ["r²SCAN+rVV10 single point with electric field gradients, 2 runs (4 atoms): 12 s (4,000 k-points) and 25 s (10,800 k-points) on 16 vCPUs (Intel Xeon).", "r²SCAN+rVV10 single point (4 atoms, 2,048 k-points): 15 s on 4 vCPUs (AMD EPYC).", "Together these used 11 vCPU-minutes."]}}